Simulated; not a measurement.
{"formula": "Y5In2Si2", "space_group": "Cmce", "property": "Bader charges", "method": {"name": "r²SCAN, with Bader's analysis of the density", "program": "our DFT code", "known_error": "In our tests on over 100 crystals, our DFT code's and VASP's mean charges of an element differed by 0.01 e in the median, and by about 0.3 e at most, in perchlorates, where our DFT code's match a calculation with all the electrons."}, "notes": ["Sites are numbered by element in the order of the structure's list, and are given only where an element's atoms differ by 0.05 e or more.", "A Bader charge is not an oxidation state: in a salt it's usually smaller, and in an alloy it also counts how the atoms share the space.", "Our own script averages the atoms' charges, and gives any maximum of the density on a bond between two like atoms of a non-metal or metalloid to those atoms.", "Electrons between the atoms, as in an electride, count as an atom's unless the density has a maximum there."], "structure": {"cell": {"a": 15.7, "b": 7.715, "c": 7.675}, "sites": [["Y", "4a", 0, 0, 0], ["Y", "16g", 0.1257, 0.1822, 0.3218], ["In", "8d", 0.2192, 0, 0], ["Si", "8f", 0, 0.1189, 0.6218]], "relaxed_in": "r²SCAN", "starting_structure": "a calculated one from the Alexandria database"}, "values": {"mean_charges_e": {"Y": 1.5, "In": -1.69, "Si": -2.05}, "charges_of_unlike_sites_e": {"Y1": 1.39, "Y2": 1.52}, "mean_basin_volumes_Å3": {"Y": 17.9, "In": 40.3, "Si": 31.2}}, "ground_state": {"method": "r²SCAN", "program": "our DFT code", "energy_above_hull_meV_per_atom": 58, "magnetic_order": "none"}, "run_times": {"this_property": ["Our DFT code, r²SCAN single point with Bader charges (18 atoms, 200 k-points): 16 s on 16 vCPUs (AMD EPYC)."]}}